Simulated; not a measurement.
{"formula": "ZrSiS0.5Se0.5", "space_group": "P4/nmm", "property": "random alloy", "of": {"alloy": "ZrSiS1-xSex", "x": 0.5}, "method": {"name": "r²SCAN on a special quasirandom cell of 60 atoms, at 0 K and without the entropy of mixing", "program": "The DFT code, and icet 4.0 for the arrangement", "known_error": "We have no test on such alloys, and in our tests on eight alloys of two metals, the mixing energy missed the measured or fitted one by 17 meV per atom on average, and by 48 in Cu–Au."}, "notes": ["Neither end member was found to have moments, and the cell was calculated without spin."], "values": {"mixing_energy_meV_per_atom": 9.4, "interaction_parameter_eV_per_shared_site": 0.112, "formation_energy_eV_per_atom": -1.272, "density_g_per_cm3": 5.4, "volume_Å3_per_atom": 17.92, "volume_above_vegards_law_percent": -0.1}, "structure": {"origin_choice": 2, "cell": {"a": 3.582, "c": 8.38}, "sites": [["Zr", "2c", 0.25, 0.25, 0.2588], ["Si", "2a", 0.75, 0.25, 0], [{"S": 0.5, "Se": 0.5}, "2c", 0.25, 0.25, 0.6263]], "relaxed_in": "r²SCAN", "starting_structure": "one between the relaxed ZrSiS and ZrSiSe, both begun in the structure of ZrSiS, which is a measured one from the Crystallography Open Database"}, "ground_state": {"method": "r²SCAN", "program": "dft", "energy_above_hull_meV_per_atom": 9}, "notes_on_the_results": {"notes": ["The mixing energy takes the end members on the cell's own k-points, and would be 9.4 meV per atom with them on their usual meshes. In our tests on small cells of metals, the k-points left errors of up to 4 meV per atom in the mixing energy.", "The structure is the supercell's average, in ZrSiS's symmetry, and the atoms lie up to 0.07 Å from its sites. A learned potential took the relaxation's first steps, and DFT finished it.", "The formation energy is relative to ω-Zr (lower in r²SCAN than its usual form), diamond Si, orthorhombic S₈ and trigonal Se."]}, "run_times": {"this_property": ["r²SCAN single point, 5 runs (6 atoms): from 5 s (294 k-points, light settings) to 10 s (100 k-points, spin-polarised) on 4 vCPUs (AMD EPYC), summing to 38 s.", "r²SCAN relaxation (6 atoms, 384 k-points, 5 steps): 12 s on 4 vCPUs (AMD EPYC).", "r²SCAN single point with band energies, 3 runs (6 atoms, 432 k-points): from 6 s (bands at 10 k-points) to 12 s (bands at 205 k-points) on 4 vCPUs (AMD EPYC), summing to 26 s.", "r²SCAN single point with band energies (6 atoms, 432 k-points, bands at 620 k-points): 11 s on 16 vCPUs (AMD EPYC).", "The learned potential PET-MAD, first guess at the structure, which DFT may not use (6 atoms): 16 s on 4 vCPUs (AMD EPYC).", "r²SCAN single point, 10 runs (6 atoms): from 6 s (294 k-points, light settings) to 20 s (1,080 k-points) on 4 vCPUs (AMD EPYC), summing to 1.7 min.", "r²SCAN single point (60 atoms, 108 k-points): 2.1 min on 16 vCPUs (AMD EPYC).", "r²SCAN relaxation, 3 runs (6 atoms): from 13 s (128 k-points, 6 steps) to 23 s (384 k-points, 7 steps) on 4 vCPUs (AMD EPYC), summing to 55 s.", "r²SCAN relaxation (60 atoms, 48 k-points, 5 steps): 2.4 min on 16 vCPUs (AMD EPYC).", "r²SCAN single point with band energies, 3 runs (6 atoms, 384 k-points): from 9 s (bands at 48 k-points) to 10 s (bands at 57 k-points) on 4 vCPUs (AMD EPYC), summing to 29 s.", "r²SCAN single point with band energies (6 atoms, 384 k-points, bands at 552 k-points): 9 s on 16 vCPUs (AMD EPYC).", "The learned potential PET-MAD, relaxations of the shaken end members, with the choice of their supercell, 2 runs: 22 s (60 atoms) and 59 s (120 atoms) on 4 vCPUs (AMD EPYC).", "HSE06 single point with band energies, 2 runs (6 atoms, bands at 6 k-points): 11 s (144 k-points) and 15 s (128 k-points) on 16 vCPUs (AMD EPYC).", "icet and the learned potential PET-MAD, search for a special quasirandom structure, and its relaxation to start DFT from (60 atoms): 29 s on 4 vCPUs (AMD EPYC).", "Together these used 1.8 vCPU-hours.", "Its runs, timed or not, include those on its pure end members."]}}